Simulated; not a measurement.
{"formula": "BaPd2O4", "space_group": "I4_1/a", "property": "plasma frequency and Fermi velocity", "method": {"name": "r²SCAN", "program": "The DFT code and BoltzTraP2 26.3.1", "known_error": "In our tests on 28 metals, its plasma frequencies missed the measured ones by 13% in the median and were mostly too high, most of all in the magnets Fe and FeSn, at 1.7 and 2.6 times the measured."}, "notes": ["BoltzTraP2 interpolated the bands from 456 irreducible k-points. The sums over the Fermi surface are at 300 K, without spin–orbit coupling. The plasma frequency is Drude's, unscreened. All electrons are taken to have one mean free path λ, which isn't calculated. Correlations that make electrons heavier are left out.", "These are the figures of the magnetic order that is given, and can change much with that order.", "The remaining notes are on the crystal's structure and ground state.", "Without a U, r²SCAN can turn an insulating oxide or halide with moments into a metal.", "r²SCAN can give a metal moments that are too large, or that the real one lacks, and can choose the wrong order."], "values": {"plasma_frequency_eV": 1.78, "rms_fermi_velocity_1e5_m_per_s": 1.96, "resistivity_times_mean_free_path_1e-16_ohm_m2": 32.4, "lowest_plasma_frequency_eV": 1.73, "highest_plasma_frequency_eV": 1.8, "resistivity_times_mean_free_path_along_best_axis_1e-16_ohm_m2": 32.1, "resistivity_times_mean_free_path_along_worst_axis_1e-16_ohm_m2": 33.1, "spin_polarisation_of_current_percent": -98}, "structure": {"origin_choice": 2, "cell": {"a": 6.293, "c": 10.314}, "sites": [["Ba", "4a", 0, 0.25, 0.125], ["Pd", "8d", 0, 0, 0.5], ["O", "16f", 0.148, 0.0128, 0.3313]], "relaxed_in": "r²SCAN", "starting_structure": "a calculated one from the Materials Project"}, "ground_state": {"method": "r²SCAN", "program": "dft", "energy_above_hull_meV_per_atom": 76, "magnetic_order": "ferromagnetic"}, "notes_on_the_results": {"notes": ["The plasma frequency is 1.80 eV in the ab plane and 1.73 along c, with a root mean square of 1.78.", "The resistivity times λ is 32.1 × 10⁻¹⁶ Ω m² in the ab plane and 33.1 along c, with a harmonic mean of 32.4.", "The mean plasma frequency is 0.16 eV for the majority spin and 1.77 eV for the minority spin, which add in squares. In these sums the two spins have 0.01 and 0.44 states per eV and atom, with root-mean-square velocities of 0.99 and 1.99 × 10⁵ m/s. With one relaxation time, the current's spin polarisation is 98%, in favour of the minority spin."]}, "run_times": {"this_property": ["r²SCAN single point with band energies, 5 runs (14 atoms, 8×8×8 k-mesh, spin-polarised): from 26 s (bands at 67 k-points) to 59 s (bands at 320 k-points) on 16 vCPUs (AMD EPYC), summing to 3.6 min.", "BoltzTraP2, band interpolation and Boltzmann transport, 3 runs (14 atoms): from 5 s (15 bands, 67 irreducible k-points) to 8 s (14 bands, 456 irreducible k-points) on 4 vCPUs (AMD EPYC), summing to 18 s.", "Together these used 60 vCPU-minutes."]}}